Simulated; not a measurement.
{"formula": "Sc6Zr2Ag", "space_group": "P-62m", "property": "magnetic moments under pressure", "method": {"name": "r²SCAN, from cells of slightly less and more volume with the shape and atoms relaxed, at 0 K", "program": "dft", "known_error": "In our tests of r²SCAN on three strongly magnetic metals, the net moment's fall with pressure was within 12% of the measured one in two of them, but three times too small in YFe₂, and in 29 crystals whose d ln m/d ln V was 1 or more, another meta-GGA found no magnetic order in half, and typically differed by a factor of two in the rest."}, "caution": "The crystal's structure or ground state is in some doubt; see the notes after the results.", "values": {"log_moment_slope_with_log_volume": 3.6, "hydrostatic_bulk_modulus_GPa": 67.7}, "structure": {"cell": {"a": 8.54, "c": 3.316}, "sites": [["Sc", "3f", 0.2758, 0, 0], ["Sc", "3g", 0.6174, 0, 0.5], ["Zr", "2c", "1/3", "2/3", 0], ["Ag", "1b", 0, 0, 0.5]], "relaxed_in": "r²SCAN", "starting_structure": "a calculated one from the Alexandria database"}, "ground_state": {"method": "r²SCAN", "program": "dft", "energy_above_hull_meV_per_atom": 26, "magnetic_order": "ferromagnetic"}, "notes_on_the_results": {"notes": ["With 2% less and more volume (steps of 0.02 in ln V), and the shape and atoms relaxed, in the same magnetic order, the pressure changes by +1.40 and −1.31 GPa, which is a bulk modulus of 67.7 GPa. Each 1% of volume changes a by 0.33% and c by 0.33%.", "The integral of the spin density's size, which is 0.18 μB per atom, changes by −7.31% when squeezed and by +7.10% when stretched, so d ln m/d ln V is 3.60. The net moment changes by −0.088 and +0.081 μB per formula unit.", "The remaining notes are on the crystal's structure and ground state.", "DFT often gives a metal weak moments that the real one lacks, so this one's may not be real."]}, "run_times": {"this_property": ["r²SCAN relaxation in a fixed cell, 5 runs (9 atoms, 540 k-points, spin-polarised): from 20 s (1 step) to 2.3 min (4 steps) on 16 vCPUs, summing to 4.8 min."]}}